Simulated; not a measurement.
{"formula": "Sc6CoAg2", "space_group": "Amm2", "property": "a calculation that gave no result", "of": {"calculation": "magnetocrystalline anisotropy", "settings": {"functional": "r2SCAN", "self-consistent": false}}, "method": {"name": "magnetocrystalline anisotropy, for the crystal as relaxed in r²SCAN", "program": "dft"}, "notes": ["The remaining notes are on the crystal's structure and ground state.", "r²SCAN puts the magnetic metals Cr, Fe and Co too low in energy beside many of their compounds, so one that has been made can seem unstable, most of all where that element is among its competing phases.", "r²SCAN can give a metal moments that are too large, or that the real one lacks, and can choose the wrong order."], "structure": {"cell": {"a": 3.424, "b": 14.384, "c": 7.647}, "sites": [["Sc", "2a", 0, 0, 0], ["Sc", "2b", 0.5, 0, 0.3746], ["Sc", "4d", 0, 0.1947, 0.383], ["Sc", "4e", 0.5, 0.1237, 0.7139], ["Co", "2a", 0, 0, 0.6384], ["Ag", "4e", 0.5, 0.1671, 0.0862]], "relaxed_in": "r²SCAN", "starting_structure": "a calculated one from the Alexandria database"}, "ground_state": {"method": "r²SCAN", "program": "dft", "energy_above_hull_meV_per_atom": 63, "magnetic_order": "ferrimagnetic"}, "notes_on_the_results": {"notes": ["The anisotropy is not settled, since the spins' response to spin–orbit coupling could not be solved."]}, "run_times": {"this_calculation": ["r²SCAN single point with force-theorem magnetic anisotropy, stopped by an error (9 atoms, 275 k-points, spin-polarised): 99 s on 16 vCPUs (Intel Xeon)."]}}